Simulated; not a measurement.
{"fragment": "Co(acac)2", "formula": "CoC10H14O4", "abbreviations": {"acac": "acetylacetonate, C5H7O2"}, "face": "Co(0001)", "about": "Part of a network of reactions for the thermal atomic layer deposition of Co on itself. The slab was cut from the crystal at rev-vdW-DF2's lattice (a = 2.478, c = 4.003 Å), and is 6.0 Å thick, with its lowest 50% of atoms held. It's a magnet in rev-vdW-DF2, with up to 1.7 μB on an atom, and the learned potentials that proposed its structures take no spin. In rev-vdW-DF2's tests of this slab with Cl, CO and an adatom, a finer k-mesh than the energies' moved an energy of adsorption by up to 0.02 eV (1.2%), a wider cell (where the site was the same) by 0.01 eV (0.7%), and more held layers by 0.02 eV (0.9%), where the percentages are of those energies' mean size. r²SCAN+rVV10 makes the clean slab a stronger magnet than rev-vdW-DF2 does (1.80 μB an atom against 1.67), and can stand apart on it: counted from CH₄ and H₂, it puts a C atom 0.67 eV higher, against at most 0.13 on the pure metals without spin.", "method": "Plane-wave PAW DFT. rev-vdW-DF2 made the structures and vibrations, from starts that learned potentials proposed, and r²SCAN+rVV10, optB88-vdW and RPBE are single points on those structures. optB88-vdW is close kin to rev-vdW-DF2, so their agreement shows little, and RPBE has no dispersion, so it binds large fragments too weakly. A star marks what is adsorbed. Each fragment is alone in its cell on a clean face, where a film that grows is crowded and rough. Energies are electronic, with no zero-point energy unless they say so. The slab is Co100, with its lowest 50 atoms held, in a cell of 1.33 nm² by 22.5 Å, with a dipole correction. Its k-mesh is 2×2 shifted for structures and 2×2 shifted for energies, which are extrapolated from a Gaussian smearing of 0.2 eV. Each energy had a search for lower electronic states. rev-vdW-DF2's also tested for a magnet, and the other methods have spin only where it found one. Free molecules and solids were relaxed in rev-vdW-DF2 too, in cells and meshes of their own, and each method has one cutoff for them and the slab. Atoms count as bonded within 1.22 times the sum of their covalent radii plus 0.1 Å, and hollows of different stacking aren't told apart. Wavenumbers are with the slab held still, so by the reduced mass the stretch of a bond to one of its atoms is too low, by up to about half where that atom is much the lighter.", "search": "The learned potential PET-MAD relaxed 112 starts, which were made by bringing the free molecule down onto the face, and as that could put its centre on the slab, 72 more that were docked. It then tried 96 changes to the lowest. Another learned potential relaxed 144 more starts. DFT relaxed 4 of the proposed structures.", "known_errors": ["Against 9 binding energies of H, O and small molecules on Ru, Rh and Ir, derived from measurements, the mean absolute error was 0.33 eV (29% of the mean size) in rev-vdW-DF2, 0.49 (43%) in r²SCAN+rVV10, 0.33 (29%) in optB88-vdW and 0.29 (25%) in RPBE. In rev-vdW-DF2, all of them were too strong. RPBE's error is mostly that of NH₃ and two alkanes, which it binds too weakly or not at all. In rev-vdW-DF2, 7 differences between them of over 0.2 eV (0.61 on average) were 25% off, and 100% had the right sign. So rev-vdW-DF2 missed our pass mark (0.2 eV and 25%, with differences under 50% off and 85% right in sign). Trends between faces are barely tested. No measured case had a halogen, a precursor or a large ligand, or was on Mo or a compound.", "In all 26 whole reactions that were checked against tabulated enthalpies (of metal halides, carbonyls and RuO₄), all four methods put the way from the gaseous precursor to the film too far uphill, by a mean 1.6 to 1.9 eV a molecule (47% to 57% of the mean size). Their spread doesn't show this error, and how it's shared among the steps is unknown.", "A random 75 early fragments were searched again, about three times as hard and from another seed. In rev-vdW-DF2 that found a state over 0.1 eV lower (3% of a mean formation energy) in 6 of them, by at most 0.8 eV. The larger ones among them had had about 50 to 65 starts on PET-MAD, where later ones have 112."], "first_starts_that_became_something_else_on_PET-MAD": {"Co(CH3C(O)CHC(CH2)O)(acac)* + H*": 15, "Co(CH2C(O)CHC(CH2)O)(CH3C(O)CHC(CH2)O)* + 3 H*": 1, "Co(CH3C(O)CHC(CH2)O)2* + 2 H*": 1, "Co(CH2C(O)CHC(CH2)O)(acac)* + 2 H*": 1}, "adsorption_energy_eV": {"reaction": "Co(acac)2(g) → Co(acac)2*", "unpaired_electrons_in_the_gas": 1, "rev-vdW-DF2": -2.58, "r²SCAN+rVV10": -2.63, "optB88-vdW": -2.51, "RPBE": 1.26, "range": "3.89 eV, 173% of their mean size (0.12 eV without RPBE)", "signs": "differ, but only by RPBE's"}, "formation_energy_eV": {"reaction": "Co(solid) + 10 CH4(g) + 4 H2O(g) → Co(acac)2* + 17 H2(g)", "rev-vdW-DF2": 8.81, "r²SCAN+rVV10": 9.74, "optB88-vdW": 8.44, "RPBE": 14.31, "range": "5.87 eV, 57% of their mean size (1.30 eV without RPBE)", "signs": "agree"}, "desorption": {"about": "Whole, by detailed balance with an ideal gas, assuming that every collision sticks with no barrier, on 15 sites a nm². It may react sooner. The adsorbate's atoms vibrate harmonically on a rigid slab, with imaginary modes and those under 50 cm⁻¹ raised to that, which understates the entropy of what is loosely bound.", "°C": [200, 300, 400], "rev-vdW-DF2_zero_point_change_on_adsorbing_eV": -0.09, "free_energy_of_adsorption_at_10_Pa_eV": {"rev-vdW-DF2": [-0.97, -0.62, -0.28], "r²SCAN+rVV10": [-1.03, -0.68, -0.33], "optB88-vdW": [-0.91, -0.56, -0.21]}, "log10_rate_constant_per_s": {"rev-vdW-DF2": [-6.7, -1.8, 1.6], "r²SCAN+rVV10": [-7.2, -2.3, 1.2], "optB88-vdW": [-6.0, -1.3, 2.0], "range": [1.2, 1.0, 0.8]}, "unbound_at_this_structure_or_too_weakly_bound_for_a_rate_in": ["RPBE"]}, "in_rev-vdW-DF2": {"bonded": "Co to 2 Co; C to 1 Co (×5); O to 1 Co (×3)", "bonds_to_the_slab_Å": {"Co1–Co(s)": [2.46, 2.49], "C6–Co(s)": [2.07], "O7–Co(s)": [2.09], "C8–Co(s)": [2.16], "C10–Co(s)": [2.02], "O15–Co(s)": [2.05], "C22–Co(s)": [2.15], "C24–Co(s)": [2.12], "O29–Co(s)": [2.06]}, "own_bonds_Å": {"C2–C6": 1.51, "Co1–O7": 1.9, "C6–O7": 1.37, "C6–C8": 1.45, "C8–C10": 1.45, "C10–C11": 1.51, "Co1–O15": 1.94, "C10–O15": 1.39, "C16–C20": 1.5, "Co1–O21": 1.86, "C20–O21": 1.28, "C20–C22": 1.43, "C22–C24": 1.45, "C24–C25": 1.51, "Co1–O29": 1.87, "C24–O29": 1.36}, "bader_charge_e": -1.15, "bader_charges_e": {"Co1": 0.94, "C2": 0.03, "C6": 0.46, "O7": -1.04, "C8": -0.15, "C10": 0.39, "C11": 0.03, "O15": -1.05, "C16": 0.01, "C20": 0.74, "O21": -1.08, "C22": -0.14, "C24": 0.46, "C25": 0.01, "O29": -1.04}, "work_function_eV": {"clean": 5.22, "with_it": 3.99}, "d_band_centre_of_the_bonded_atoms_when_clean_eV": -1.39, "moment_of_the_cell_μB": {"clean": 165.6, "with_it": 164.09}, "largest_move_of_a_slab_atom_Å": 0.21, "wavenumbers_cm-1": "57 73 86 102 118 120 153 160 162 169 178 195 208 227 229 242 253 259 266 268 277 306 320 330 356 376 403 423 445 457 472 526 548 563 619 649 666 799 809 821 854 879 910 943 974 986 989 992 997 1002 1004 1064 1115 1150 1203 1205 1226 1233 1339 1341 1344 1348 1370 1376 1389 1398 1404 1407 1420 1422 1423 1425 1451 2866 2895 2898 2926 2929 2946 2976 3000 3007 3015 3017 3023 3039 3043", "poses_and_their_eV_above_it_on_the_structures_mesh": [["Co to 2 Co; C to 1 Co (×5); O to 1 Co (×3)", 0.0], ["Co to 3 Co; C to 1 Co (×5); O to 1 Co (×3); O to 2 Co; C to 2 Co", 0.07]], "structure_Å": "Co1 0.00 0.00 2.03; C2 4.06 0.14 2.86; H3 4.32 1.16 2.53; H4 4.95 -0.50 2.76; H5 3.77 0.20 3.92; C6 2.90 -0.40 2.06; O7 1.84 0.47 2.09; C8 2.75 -1.84 1.99; H9 3.59 -2.40 2.44; C10 1.51 -2.59 1.97; C11 1.30 -3.68 2.99; H12 0.44 -4.32 2.71; H13 2.19 -4.32 3.07; H14 1.09 -3.23 3.98; O15 0.34 -1.88 1.70; C16 -1.42 3.67 3.40; H17 -2.26 4.28 3.05; H18 -0.47 4.19 3.21; H19 -1.51 3.51 4.49; C20 -1.42 2.32 2.72; O21 -0.30 1.70 2.72; C22 -2.65 1.76 2.26; H23 -3.54 2.33 2.55; C24 -2.85 0.33 2.11; C25 -4.06 -0.29 2.78; H26 -3.80 -0.50 3.84; H27 -4.93 0.38 2.75; H28 -4.33 -1.26 2.32; O29 -1.79 -0.53 2.08; Co(s) 0.69 -0.98 -0.12; Co(s) -0.48 1.22 -0.08; Co(s) 3.27 -0.95 0.09; Co(s) 1.97 1.18 0.12; Co(s) 2.04 -3.12 0.09; Co(s) -3.01 1.24 0.20; Co(s) -1.80 -0.92 0.06"}, "doubts": ["Some of these results are doubtful; see the notes after them."], "notes_on_the_results": {"doubts": ["It changes the cell's moment by -1.5 μB in rev-vdW-DF2, but by +0.7 in r²SCAN+rVV10, so their magnetic states may differ.", "Each method takes the free molecule at its own lowest spin, with 1 unpaired electron in rev-vdW-DF2, but 3 in r²SCAN+rVV10. On the surface they all began from rev-vdW-DF2's spin, so one that favours another may bind it too weakly, by up to several tenths of an eV."]}, "run_times": ["a search for a fragment's poses with the learned potential PET-MAD (129 atoms): 3,472 s on 16 vCPUs (Intel Xeon).", "relaxations with a learned potential, and not DFT (129 atoms): 89 s on one shared H100.", "rev-vdW-DF2 relaxation of a slab, 5 runs (100 to 129 atoms): 225 to 3,495 s each on 16 vCPUs (AMD EPYC, Intel Xeon).", "rev-vdW-DF2 single point on a slab, with a search for lower electronic states, 4 runs (100 to 129 atoms): 259 to 378 s each on 16 vCPUs (AMD EPYC).", "r²SCAN+rVV10 single point on a slab, with a search for lower electronic states, 2 runs (100 to 129 atoms): 455 to 1,544 s each on 16 vCPUs (AMD EPYC, Intel Xeon).", "optB88-vdW single point on a slab, with a search for lower electronic states, 2 runs (100 to 129 atoms): 285 to 681 s each on 16 vCPUs (AMD EPYC, Intel Xeon).", "RPBE single point on a slab, with a search for lower electronic states, 2 runs (100 to 129 atoms): 281 to 349 s each on 16 vCPUs (AMD EPYC).", "rev-vdW-DF2 force constants of an adsorbate by finite differences in the DFT code, 5 runs (129 atoms): 1,998 to 7,134 s each on 16 vCPUs (AMD EPYC, Intel Xeon)."]}